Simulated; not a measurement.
{"material": "amorphous As₅Te₅₈S₃₇", "nominal_atomic_percent": {"As": 5.0, "S": 37.0, "Te": 58.0}, "how_its_cells_were_made": "A learned potential (a NEP) cooled 6 melts of about 100 atoms (starting temperature 1200 K) at 0.7 K/ps, under 0.3 GPa, and another, PET-MAD, annealed them. VASP, in r²SCAN+rVV10 without spin, then relaxed each glass's atoms and volume at 0 K. The melts were cooled under a load, which was chosen to bring six trial glasses near their measured densities. So fast a quench leaves more disorder than a real glass has, and the composition may really crystallise or unmix.", "cells": 5, "density": {"method": "The volume that VASP's r²SCAN+rVV10 gave after the learned potential's quench.", "known_error": "It was about 4% under the measured density in 32 chalcogenide glasses and films.", "g_per_cm3": 4.63}, "thermal_conductivity": {"method": "Calculated by the harmonic theory of Allen and Feldman, in r²SCAN+rVV10 without spin, by our plane-wave PAW DFT code. That relaxed each cell's atoms again at its volume, to 0.003 eV/Å, and found its force constants by perturbation theory, at 300 eV and Γ. They were interpolated to 4×4×4 wavevectors, with the long-ranged forces of the Born charges. Those forces are left out in cell 3, where the filled and empty levels at that k-point, which may be a defect's, lie within 0.5 eV, and the levels there are smeared by 0.05 eV. A mode's diffusivity sums its couplings to the others by the heat flux, and we gave that sum's delta function a Gaussian's standard deviation of 0.34 to 0.35 meV, which is four spacings of the lower half of the modes. The modes have Bose–Einstein statistics, and the structure is frozen at every temperature. Anharmonicity, the long free paths of sound waves, any electrons' heat and a film's interfaces are left out.", "known_error": "It usually reads low, and it failed its check on changes. For about 35 chalcogenide glasses and films at room temperature, it gave a median of about 0.75 of the measured value, and 0.6 to 1.15 for eight in ten. Most bulk selenides read about 0.7, as did Ge₂Sb₂Te₅, the best-measured film, while one laboratory's films and two Te-rich glasses mostly read high. It followed the changes among bulk Ge–Ga–Se glasses, but among like tellurides it did worse than assuming none. Other temperatures are unchecked, and many such glasses soften or crystallise below 600 K.", "numerical_tests": "In tests on about ten chalcogenide cells, another k-point moved the value at 300 K by up to 4%, and the recommended 500 eV by about 1% at most. Leaving out the Born charges' forces lowered it by 2 to 6%. VASP's force constants, with our own sum, gave 7% more in one cell. Twice the atoms moved GeSe₂'s by −1 ± 3%.", "cautions": ["Some of these results are doubtful; see the notes after them."], "at_300_k_w_per_m_k": 0.143, "its_standard_error_over_the_cells": 0.004, "by_cell_at_300_k_w_per_m_k": {"1": 0.144, "2": 0.148, "3": 0.152, "4": 0.13, "5": 0.142}, "thermal_diffusivity_at_300_k_mm2_per_s": 0.117, "by_temperature_w_per_m_k": {"100 K": 0.133, "150 K": 0.139, "200 K": 0.141, "250 K": 0.142, "300 K": 0.143, "400 K": 0.144, "500 K": 0.144, "600 K": 0.144}, "notes_on_the_results": {"cautions": ["In cells 1 and 3, some interpolated modes away from Γ are imaginary, and are left out."]}}, "minimum_thermal_conductivity": {"method": "Cahill and Pohl's formula, for comparison, with the speeds of sound from Voigt's averages of VASP's r²SCAN+rVV10 elastic constants. For those a learned potential proposed how the ions follow a strain.", "known_error": "It reads high. For about 35 chalcogenides, the value at 300 K was a median 1.3 times the measured one, and 1.1 to 2.1 for eight in ten. Such cells' Young's moduli average about 14% under the measured ones, so the speeds are probably a little low.", "longitudinal_and_transverse_speeds_km_per_s": [2.18, 1.16], "at_300_k_w_per_m_k": 0.24, "at_high_temperature_w_per_m_k": 0.25}, "thermodynamics": {"method": "Our harmonic sums over the same r²SCAN+rVV10 modes of our DFT code, at constant volume.", "known_error": "They weren't checked against measurements. They leave out anharmonicity, expansion, the glass transition and the configurational entropy.", "heat_capacity_j_per_g_k": {"100 K": 0.201, "150 K": 0.232, "200 K": 0.249, "250 K": 0.258, "300 K": 0.263, "400 K": 0.269, "500 K": 0.272, "600 K": 0.274}, "vibrational_entropy_at_300_k_j_per_k_and_mole_of_atoms": 44.1, "zero_point_energy_mev_per_atom": 25.6}, "vibrations": {"method": "Our sums over the same harmonic r²SCAN+rVV10 modes and Allen–Feldman diffusivities of our DFT code, with the cells pooled. A participation ratio is 1 where all atoms share a mode's energy equally.", "known_error": "They weren't checked against measurements. In four cells of various glasses, VASP's wavenumbers agreed within about 5 cm⁻¹ (root mean square). So small a cell describes the lowest band poorly, and overstates a localised mode's participation ratio.", "columns": ["per cent of the modes", "their mean diffusivity in mm²/s", "per cent of the conductivity at 300 K", "their mean participation ratio at Γ", "per cent of the infrared intensity at Γ, by the Born charges of cells 1, 2, 4 and 5"], "by_wavenumber_per_cm": {"0 to 50": [21.4, 0.284, 54.5, 0.4, 5.7], "50 to 100": [27.3, 0.133, 32.4, 0.36, 15.9], "100 to 150": [17.0, 0.055, 8.3, 0.21, 16.9], "150 to 200": [13.3, 0.03, 3.4, 0.14, 15.8], "200 to 250": [3.2, 0.012, 0.3, 0.04, 9.4], "250 to 300": [6.8, 0.015, 0.8, 0.05, 16.7], "300 to 350": [5.9, 0.006, 0.3, 0.03, 13.3], "350 to 400": [1.7, 0.002, 0.0, 0.03, 3.2], "400 to 450": [0.8, 0.001, 0.0, 0.02, 1.2], "450 to 500": [2.1, 0.001, 0.0, 0.03, 1.4], "500 to 550": [0.4, 0.0, 0.0, 0.02, 0.5]}}, "dielectric_response": {"method": "Perturbation theory in r²SCAN+rVV10 by our DFT code, on one shifted k-point, with the ions' part from the harmonic modes at Γ. One soft mode can dominate that part in a cell, so these are medians over cells 1, 2, 4 and 5.", "known_error": "These weren't checked against measurements, and defect levels in a quenched cell's gap can inflate them. In 99 chalcogenide cells the electronic constant was a median 6% above that of a method in VASP, and the static one 9%. In cells 1, 2, 4 and 5, the program warned that the k-points may be too few for this response.", "electronic_dielectric_constant": 13.2, "static_dielectric_constant": 27.3, "mean_born_charges_e": {"As": 2.1, "S": -1.28, "Te": 0.64}}, "notes_on_the_results": {"remarks": ["One melt gave no relaxation. The relaxation stalled."]}, "run_times": ["r²SCAN+rVV10 relaxation, perturbation theory with a field and Allen–Feldman sums in our DFT code, 4 runs (99 to 101 atoms): 971 to 1,126 s each on 16 vCPUs (AMD EPYC, Intel Xeon).", "r²SCAN+rVV10 relaxation, perturbation theory and Allen–Feldman sums in our DFT code (99 atoms): 1,050 s on 16 vCPUs (AMD EPYC)."]}